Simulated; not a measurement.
{"formula": "NiPO4", "space_group": "Pna2_1", "property": "Bader charges", "method": {"name": "r²SCAN+U (U = 2.4 eV on Ni), with Bader's analysis of the density", "program": "our DFT code", "known_error": "In our tests on over 100 crystals, our DFT code's and VASP's mean charges of an element differed by 0.01 e in the median, and by about 0.3 e at most, in perchlorates, where our DFT code's match a calculation with all the electrons."}, "notes": ["A Bader charge is not an oxidation state: in a salt it's usually smaller, and in an alloy it also counts how the atoms share the space.", "Our own script averages the atoms' charges, and gives any maximum of the density on a bond between two like atoms of a non-metal or metalloid to those atoms.", "The remaining notes are on the crystal's structure and ground state.", "In our tests on oxides, the gap in r²SCAN with a U missed measured ones by 0.5 eV on average, and was about as often too wide as too narrow.", "r²SCAN+U can choose the wrong magnetic order, or give one to a crystal that really has none."], "caution": "The crystal's structure or ground state is in some doubt; see the notes after the results.", "values": {"mean_charges_e": {"Ni": 1.67, "P": 3.88, "O": -1.39}, "mean_basin_volumes_Å3": {"Ni": 9.6, "P": 2.8, "O": 17.6}}, "structure": {"cell": {"a": 9.987, "b": 4.915, "c": 6.872}, "sites": [["Ni", "4a", 0.1558, 0.1768, 0], ["P", "4a", 0.093, 0.6738, 0.2532], ["O", "4a", 0.0557, 0.2582, 0.7855], ["O", "4a", 0.1112, 0.3661, 0.2219], ["O", "4a", 0.1426, 0.8158, 0.0676], ["O", "4a", 0.17, 0.7624, 0.4368]], "relaxed_in": "r²SCAN+U (U = 2.4 eV on Ni)", "starting_structure": "a calculated one from the Alexandria database"}, "ground_state": {"method": "r²SCAN+U", "program": "our DFT code", "energy_above_hull_meV_per_atom": 197, "magnetic_order": "antiferromagnetic"}, "notes_on_the_results": {"notes": ["The remaining notes are on the crystal's structure and ground state.", "Another structure of this formula, one from the Materials Project in space group P2_1/m, lies 73 meV per atom below the crystal."]}, "run_times": {"this_property": ["Our DFT code, r²SCAN+U single point with Bader charges (48 atoms, 60 k-points, spin-polarised): 6.6 min on 16 vCPUs (Intel Xeon)."]}}